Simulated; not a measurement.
{"formula": "SiC", "space_group": "F-43m", "property": "a dopant's or impurity's charge states, levels and formation energy", "of": {"defect": "Rh on Si's site"}, "series": ["Guests on Si's site in SiC (F-43m)", "Rh on Si's site in different crystals"], "results": {"r²SCAN": {"method": {"name": "r²SCAN supercell at one k-point, searched from several starting structures in PBEsol, corrected for its size, and set against HSE06's band edges, with the energies of the states that are stable or nearly so from a larger supercell of 144 atoms", "program": "VASP 6.6.1 for the supercells and the alignment of the band edges, and our DFT code for the host's permittivities, gap in HSE06 and competing phases, with our own scripts for the search, the relaxations and the size correction", "known_error": "As it's run here, against 33 measured levels of 4d and 5d metals on a site (21 in Si or Ge), this method was 0.18 eV off on average, or 14% of the gap (35% at worst), and mostly too high, where guessing mid-gap is 26% off. Any that it didn't find in the gap (5) count as at its edge. That passed our mark. The tests of the method as it's run here weren't blind: the calculation, and our rules for which values count, were refined after results on those cases had been seen, though nothing was fitted to them. Formation energies were checked only for 8 interstitial 3d metals in Si, and were 0.43 eV (16%) from measured ones on average, and mostly too low.", "formation_energies": "They are VASP's, all lowered by 0.04 eV, which is our DFT code's difference from it on single points at a charge of +1, each with its own elements. That is because VASP's PAW files here are lighter."}, "values": {"host_band_gap_in_HSE06_eV": 2.23, "stable_charges": [1, 0], "further_charges_may_be_stable": true, "transition_levels": [{"charges": "+1/0", "rests_on": "the carrier's orbital in the distorted cell without it, which avoids self-interaction", "above_valence_band_eV": 1.52, "below_conduction_band_eV": 0.71, "kind": "electron localised at the defect"}], "formation_energy_with_fermi_level_at_valence_band_top_eV": {"+1": 3.09, "0": 4.6, "-1": 7.28}, "formation_energy_with_fermi_level_in_mid_gap_eV": 4.2, "growth_for_these_energies": {"favours_the_defect": "most", "chemical_potentials_from_elements_at_0_K_eV": {"Rh": -1.1, "Si": -0.59}, "in_equilibrium_with": ["elemental C", "solid RhSi from the Materials Project"]}, "unpaired_electrons": {"+1": 0, "0": 1}, "capture_of_a_carrier": {"charge_before": 0, "captures": "hole", "zero_phonon_line_eV": 1.52, "relaxation_energy_eV": 0.27, "mean_phonon_energy_meV": 83, "huang_rhys_factor": 3.3, "classical_barrier_to_nonradiative_capture_eV": 1.44, "emission_peak_if_radiative_eV": 1.25, "emission_width_at_300_K_eV": 0.37}}, "bader_charges": {"method": "Bader's partition of r²SCAN's density in our DFT code, on VASP's structures and spins, in units of e. They are usually much smaller than formal charges.", "by_the_cell's_charge": {"+1": {"guest": 0.61, "atom_that_it_replaces": 2.89, "nearest_neighbours": [{"element": "C", "count": 4, "mean_charge": -2.19, "in_the_perfect_crystal": -2.89}]}}}, "second_code": {"method": "Our DFT code repeated the stable states in r²SCAN as single points on VASP's structures and spins, with its own PAW files and its own energies of the elements. It then searched each for a lower electronic state, with the spin free and the atoms held. The structures, the band edges, any change in a larger supercell and any hydrogen-like estimate are taken from the first calculation, so those aren't checked. For a localised carrier only the closed shell at its structure was repeated, since its energy is taken from that.", "levels_above_valence_band": {"(+1/0)": {"VASP_eV": 1.52, "dft_eV": 1.53, "difference_as_percent_of_the_gap": 0.8}}, "formation_energy_from_the_elements_in_mid_gap": {"VASP_eV": 3.73, "dft_eV": 3.69, "difference_as_percent": -1.1}, "search_by_charge": {"+1": "It found no state more than 0.05 eV lower."}}}, "HSE06": {"method": {"name": "HSE06 supercell at one k-point, with the atoms relaxed from where r²SCAN left them after a search in PBEsol, and corrected for its size, with r²SCAN's changes of energy in a larger supercell of 144 atoms", "program": "Our DFT code, after the semilocal runs in VASP 6.6.1, with our own scripts for the search, the relaxations and the size correction", "known_error": "As it's run here, against 33 measured levels of 4d and 5d metals on a site (21 in Si or Ge), this method was 0.12 eV off on average, or 10% of the gap (32% at worst), and mostly too high, where guessing mid-gap is 26% off. Any that it didn't find in the gap (6) count as at its edge. That passed our mark. The tests of the method as it's run here weren't blind: the calculation, and our rules for which values count, were refined after results on those cases had been seen, though nothing was fitted to them."}, "values": {"host_band_gap_eV": 2.23, "stable_charges": [1, 0, -1], "further_charges_may_be_stable": true, "transition_levels": [{"charges": "+1/0", "above_valence_band_eV": 1.69, "below_conduction_band_eV": 0.54}, {"charges": "0/-1", "above_valence_band_eV": 2.18, "below_conduction_band_eV": 0.05}], "capture_of_a_carrier": {"charge_before": 0, "captures": "hole", "zero_phonon_line_eV": 1.69, "relaxation_energy_eV": 0.28, "mean_phonon_energy_meV": 84, "huang_rhys_factor": 3.4, "classical_barrier_to_nonradiative_capture_eV": 1.74, "emission_peak_if_radiative_eV": 1.4, "emission_width_at_300_K_eV": 0.38}}}, "DD-RSH-CAM": {"method": {"name": "DD-RSH-CAM supercell at one k-point, with the atoms relaxed from where r²SCAN left them after a search in PBEsol, and corrected for its size, with r²SCAN's changes of energy in a larger supercell of 144 atoms", "program": "Our DFT code, after the semilocal runs in VASP 6.6.1, with our own scripts for the search, the relaxations and the size correction", "known_error": "As it's run here, against 31 measured levels of 4d and 5d metals on a site (21 in Si or Ge), this method was 0.17 eV off on average, or 13% of the gap (32% at worst), and mostly too high, where guessing mid-gap is 25% off. Any that it didn't find in the gap (6) count as at its edge. That passed our mark. It gave no value for 2 more. The tests of the method as it's run here weren't blind: the calculation, and our rules for which values count, were refined after results on those cases had been seen, though nothing was fitted to them."}, "values": {"host_band_gap_eV": 2.44, "stable_charges": [1, 0, -1], "further_charges_may_be_stable": true, "transition_levels": [{"charges": "+1/0", "above_valence_band_eV": 1.83, "below_conduction_band_eV": 0.61}, {"charges": "0/-1", "above_valence_band_eV": 2.3, "below_conduction_band_eV": 0.14}], "capture_of_a_carrier": {"charge_before": 0, "captures": "hole", "zero_phonon_line_eV": 1.83, "relaxation_energy_eV": 0.29, "mean_phonon_energy_meV": 84, "huang_rhys_factor": 3.4, "classical_barrier_to_nonradiative_capture_eV": 2.08, "emission_peak_if_radiative_eV": 1.55, "emission_width_at_300_K_eV": 0.38}}}}, "agreement": "The functionals r²SCAN, HSE06 and DD-RSH-CAM agree that this defect can turn positive (a donor level), but not on whether it can also turn negative (an acceptor level): in r²SCAN it is stable at a charge of +1 and 0; in HSE06 and DD-RSH-CAM at +1, 0 and −1. A level counts here however deep it is, and needn't dope the crystal. Further charges may be stable in each. Of the levels that can be compared, (+1/0) differs most: r²SCAN, HSE06 and DD-RSH-CAM put it 68%, 76% and 75% of the way up their gaps, and differ by 8% of the gap. These results aren't independent: the hybrids start from r²SCAN's structures and spins, or from each other's, and try no other charge, and r²SCAN takes HSE06's band edges.", "formation_energy_from_the_elements_in_mid_gap": {"about": "The guest comes from its element at 0 K, and any atom that it replaces returns to its own, so no compound limits their chemical potentials. The Fermi level is in the middle of HSE06's gap, and each method has its own lowest charge there. The elements have r²SCAN's structures and magnetic orders in each method, but for weak moments and moves worth under 0.05 eV, and any change that r²SCAN found in a larger supercell is added in each. Unless it's noted otherwise, the r²SCAN and rev-vdW-DF2 values are VASP's, shifted by our DFT code's difference from it on single points in r²SCAN. The HSE06 value comes from the same code and supercells as its levels, with no dispersion forces. The rev-vdW-DF2 value comes from single points in VASP on r²SCAN's structures and spins, at each charge within 0.5 eV of the lowest in r²SCAN. HSE06's and rev-vdW-DF2's formation energies haven't been checked against measurements. HSE06's value rests on elemental Rh, and a hybrid is poorly suited to a metal with partly filled d bands.", "r²SCAN": {"program": "VASP, shifted towards our DFT code", "charge": 1, "energy_eV": 3.69}, "HSE06": {"program": "our DFT code", "charge": 1, "energy_eV": 3.72, "by_charge_with_fermi_level_at_valence_band_top_eV": {"+1": 2.6, "0": 4.29, "−1": 6.47}}, "rev-vdW-DF2": {"program": "VASP, shifted towards our DFT code", "charge": 1, "energy_eV": 3.73}, "agreement": {"on_the_sign": "they agree", "spread_eV": 0.04, "spread_as_percent_of_the_mean_size": 1}}, "explaining_quantities": {"about": "These are for the first supercell, and the charges that came out stable, except those whose energy is only an estimate. Each functional relaxes from the last one's structure, and stops once it's predicted to gain under 8 meV more (16 in r²SCAN, after its first step), so distances may be a few hundredths of an Å off its own minimum, or still the last one's. One k-point can split bonds that should be equal, by as much as 6% for a soft centre in a narrow gap, and so a splitting of that size doesn't show a real distortion. A guest's move off its site may be false too. Orbitals are Kohn–Sham ones at the supercell's one k-point, which misses the band edges, and count from that functional's own valence-band top with no correction for the cell's charge, so they aren't transition levels. The nearest atoms needn't all be bonded.", "host_band_edges_on_r²SCAN's_structure_with_the_mean_potentials_aligned": {"r²SCAN": {"valence_band_top_eV": 0.0, "conduction_band_bottom_eV": 1.72}, "HSE06": {"valence_band_top_eV": -0.49, "conduction_band_bottom_eV": 1.74}}, "host_static_permittivity_in_r²SCAN_principal_values": [9.9, 9.9, 9.9], "r²SCAN": {"moments_and_shares": "within VASP's atomic spheres", "nearest_atoms_of_the_replaced_atom_Å": {"C": [1.89, 1.89, 1.89, 1.89]}, "by_charge": {"+1": {"nearest_atoms_Å": {"C": [1.98, 1.98, 1.99, 1.99]}, "guest_off_its_site_Å": 0.01, "largest_move_of_a_host_atom_Å": 0.11, "the_cell's_moment_μB": 0, "highest_filled_orbital": {"eV": -0.24, "percent_on_the_guest": 17}, "lowest_empty_orbital": {"eV": 1.57, "percent_on_the_guest": 51}}, "0": {"nearest_atoms_Å": {"C": [2.0, 2.02, 2.02, 2.02]}, "guest_off_its_site_Å": 0.01, "largest_move_of_a_host_atom_Å": 0.15, "percent_of_the_trapped_carrier_on_the_guest": 51}}}, "HSE06": {"moments_and_shares": "Hirshfeld's and Voronoi's, in our DFT code", "nearest_atoms_of_the_replaced_atom_Å": {"C": [1.89, 1.89, 1.89, 1.89]}, "by_charge": {"+1": {"nearest_atoms_Å": {"C": [1.96, 1.96, 1.96, 1.96]}, "guest_off_its_site_Å": 0.01, "largest_move_of_a_host_atom_Å": 0.08, "the_cell's_moment_μB": 0, "highest_filled_orbital": {"eV": -0.29, "percent_on_the_guest": 3}, "lowest_empty_orbital": {"eV": 2.21, "percent_on_the_guest": 25}}, "0": {"nearest_atoms_Å": {"C": [1.99, 1.99, 2.0, 2.0]}, "guest_off_its_site_Å": 0.01, "largest_move_of_a_host_atom_Å": 0.13, "the_cell's_moment_μB": 1, "moment_on_the_guest_μB": 0.39, "highest_filled_orbital": {"eV": 1.41, "percent_on_the_guest": 27}, "lowest_empty_orbital": {"eV": 2.42, "percent_on_the_guest": 26}}, "-1": {"nearest_atoms_Å": {"C": [2.02, 2.02, 2.03, 2.04]}, "guest_off_its_site_Å": 0.01, "largest_move_of_a_host_atom_Å": 0.15, "the_cell's_moment_μB": 2, "moment_on_the_guest_μB": 0.81, "highest_filled_orbital": {"eV": 1.57, "percent_on_the_guest": 28}, "lowest_empty_orbital": {"eV": 2.55, "percent_on_the_guest": 26}}}}, "DD-RSH-CAM": {"moments_and_shares": "Hirshfeld's and Voronoi's, in our DFT code", "nearest_atoms_of_the_replaced_atom_Å": {"C": [1.89, 1.89, 1.89, 1.89]}, "by_charge": {"+1": {"nearest_atoms_Å": {"C": [1.96, 1.96, 1.96, 1.96]}, "guest_off_its_site_Å": 0.01, "largest_move_of_a_host_atom_Å": 0.08, "the_cell's_moment_μB": 0, "highest_filled_orbital": {"eV": -0.31, "percent_on_the_guest": 2}, "lowest_empty_orbital": {"eV": 2.52, "percent_on_the_guest": 23}}, "0": {"nearest_atoms_Å": {"C": [1.99, 1.99, 1.99, 2.0]}, "guest_off_its_site_Å": 0.01, "largest_move_of_a_host_atom_Å": 0.13, "the_cell's_moment_μB": 1, "moment_on_the_guest_μB": 0.42, "highest_filled_orbital": {"eV": 1.37, "percent_on_the_guest": 25}, "lowest_empty_orbital": {"eV": 2.72, "percent_on_the_guest": 24}}, "-1": {"nearest_atoms_Å": {"C": [2.02, 2.02, 2.03, 2.04]}, "guest_off_its_site_Å": 0.01, "largest_move_of_a_host_atom_Å": 0.15, "the_cell's_moment_μB": 2, "moment_on_the_guest_μB": 0.89, "highest_filled_orbital": {"eV": 1.51, "percent_on_the_guest": 25}, "lowest_empty_orbital": {"eV": 2.83, "percent_on_the_guest": 25}}}}}, "structure": {"host": {"relaxed_in": "r²SCAN", "relaxed_by": "our DFT code", "cell": {"a": 4.357}, "sites": [["Si", "4a", 0, 0, 0], ["C", "4c", 0.25, 0.25, 0.25]], "starting_structure": "a measured one from the Crystallography Open Database"}, "defect_in_r²SCAN": {"supercell_vectors_Å": [[0.0, -4.357, 8.713], [8.713, 0.0, 4.357], [-4.357, 8.713, 0.0]], "the_16_nearest_atoms_from_the_guest_by_charge_Å": {"+1": [["C", 1.14, -1.15, -1.14], ["C", -1.15, -1.15, 1.14], ["C", -1.15, 1.14, -1.15], ["C", 1.15, 1.15, 1.15], ["Si", 2.2, 2.2, -0.02], ["Si", -0.02, 2.2, 2.2], ["Si", 2.19, 0.01, -2.2], ["Si", -2.2, 0.02, 2.2], ["Si", -2.21, 2.2, 0.02], ["Si", 0.02, 2.2, -2.21], ["Si", 2.2, -0.02, 2.2], ["Si", 0.02, -2.21, 2.2], ["Si", 2.2, -2.21, 0.02], ["Si", -2.21, -0.03, -2.21], ["Si", -0.03, -2.21, -2.21], ["Si", -2.21, -2.21, -0.02]], "0": [["C", 1.14, -1.18, -1.15], ["C", 1.16, 1.19, 1.13], ["C", -1.14, -1.21, 1.15], ["C", -1.13, 1.2, -1.17], ["Si", -2.17, 0.0, 2.17], ["Si", 2.19, 0.0, 2.17], ["Si", -2.17, 0.0, -2.19], ["Si", 2.18, 0.0, -2.19], ["Si", 0.0, 2.21, 2.18], ["Si", -2.18, 2.21, 0.0], ["Si", -2.18, -2.21, -0.01], ["Si", 0.01, -2.21, 2.19], ["Si", 2.19, -2.21, 0.01], ["Si", 2.2, 2.21, -0.03], ["Si", -0.01, -2.21, -2.2], ["Si", 0.02, 2.22, -2.21]]}}}, "notes": {"on all the methods": ["Charges from +1 to −3 were calculated, in a supercell of 72 atoms whose images lie 9.7 Å apart. There, at one mean-value k-point, away from Γ, VASP relaxed 30 defect structures with PBEsol, and then, with r²SCAN, the best at each charge that the defect held. A relaxation stops, often at its first step in the second functional, once it is predicted to gain under 4 meV more in the first or 8 meV in the second (16 after its first step), and that gain is counted. One that runs out of steps may have up to 50 meV left. The size correction (after Kumagai and Oba) uses a static permittivity of 9.9. Of the structures in PBEsol, 12 began from random distortions, at charges of +1, 0 and −1. Where PBEsol left other forms near the best there, the lowest few were relaxed in r²SCAN too. That stage found no clearly lower state that is counted.", "Only the nearest neighbours are listed, so longer bonds may be left out.", "Every value leaves out spin–orbit coupling, which in r²SCAN hardly changes the host's gap.", "The host was relaxed with its symmetry kept. On a coarser k-mesh that both codes took, VASP's gap with the supercell's PAW files differs from our DFT code's in HSE06 by +0.004 eV (+0.2%), and in DD-RSH-CAM by +0.025 eV (+1.0%).", "DD-RSH-CAM's share of exact exchange comes from the electronic permittivity in r²SCAN, and wasn't made self-consistent. Fitted to the screening in the random-phase approximation on r²SCAN's bands, its inverse range is 1.45 Å⁻¹.", "The search can still miss a lower structure. In 91 settled defects of a random sample, twelve further random starting structures at each charge that they held lowered the least energy at some Fermi level by over 0.1 eV in 11, in r²SCAN's first supercell. The median of those falls was 0.4 eV (17% of the gap), and the largest 1.9 eV. Counting unstable charges too, 27 of 424 states fell by over 0.1 eV. This record's values include no such further random structures.", "To scale any error here, 0.1 eV is 4.5% of this crystal's gap in HSE06. The tests and other runs of ours that the methods' notes cite mostly used earlier builds of the programs."], "on r²SCAN": ["Aligned by the mean electrostatic potential, HSE06's valence-band top lies 0.49 eV below r²SCAN's, and its conduction-band bottom 0.01 eV above r²SCAN's, whose gap is 1.72 eV with the supercell's settings. Unless it is said below, a deep level stays put while those edges move, so its depth changes by that edge's shift.", "With r²SCAN, VASP also relaxed the states that are stable or nearly so in a larger supercell, of 144 atoms whose images lie 12.7 Å apart, and corrected them likewise. That changed their energies by −0.04 eV at +1, +0.02 eV at 0 and +0.02 eV at 0 with the electron trapped. The results include those changes, while the structures and the relaxation that follows a capture are the first cell's. Any other charge takes the change of the nearest one that was repeated without a trapped carrier. Counting from the valence-band top, the first cell alone gave (+1/0) at 1.46 eV.", "At the level (+1/0) the electron is localised on a single Rh (one with 4 C neighbours). Its energy is taken from the orbital that it fills, in the distorted cell with that orbital empty, since r²SCAN would spread it out, and moves with the conduction-band bottom from r²SCAN to HSE06. It isn't known whether the defect can turn negative, since no starting structure put a second electron into the first one's distortion.", "At a charge of +1, it has 4 C at 1.99 Å, where Si had 4 C at 1.89 Å. At a charge of 0 the defect has the localised electron. 51% of its orbital is on one Rh, with 17% in all on two C nearby. The Rh's 4 bonds to C, of 1.99 Å, lengthen by 0.03 Å.", "At a charge of 0 the defect can capture a hole from the valence-band top, which frees 1.52 eV. The atoms then move, by 0.7 amu^½ Å in mass-weighted distance, and give 0.27 eV to phonons, so the emission peaks at 1.25 eV. Of that relaxation, 0.10 eV is the correction for the cell's size, mostly for the ions' polarisation beyond it. The motion and its forces are only those within the cell. By the forces that set off that motion, the phonons' mean energy is 83 meV, and so the Huang–Rhys factor is 3.3. That makes the band 0.35 eV wide at half its height in the cold, and 0.37 eV at 300 K. The two states' parabolas cross 1.4 eV up, which is the classical barrier to capture without light. Any error in HSE06's gap passes into these energies. Stiff modes rule the phonons' mean energy, so the Huang–Rhys factor is a lower bound. This isn't the light of a transition within Rh's own d or f shells, which wasn't calculated. In our tests of an earlier version of this method in GaN, emission peaks were 0.15 to 0.9 eV too low, or 4 to 26% of its gap.", "Where Rh has a partly filled d or f shell, its levels are less sure, since r²SCAN misplaces such a shell.", "With the Fermi level at the valence-band top, the formation energy is 10.11 eV at a charge of −2. By these runs that charge is never stable, and in a larger cell the defect may not keep it.", "The chemical potentials rest on energies at 0 K in r²SCAN, by our DFT code, of the elements, the host and any competing phases, each relaxed within its symmetry and searched for lower magnetic states in small cells. Those phases were picked from lists of known and predicted crystals by earlier calculations and learned potentials' estimates, so one may have been missed. Unmeasured cells that seem to be only the host with a little of the guest weren't counted."], "on HSE06": ["Our DFT code then relaxed the perfect cell and seven of the defect's structures in HSE06, on the same lattice. The perfect cell's atoms hardly moved. The valence-band top is the perfect cell's highest level, moved by HSE06's step from its k-point to the true top, and the gap of 2.2 eV is HSE06's by our DFT code.", "At each structure's end our DFT code searched for a lower electronic state, with the net spin free. The atoms were held in that search, so it can miss a state that is lower only once they have moved. For the states that count it found none more than 0.03 eV lower.", "With r²SCAN, VASP also relaxed the states that are stable or nearly so in a larger supercell, of 144 atoms whose images lie 12.7 Å apart, and corrected them likewise. That changed their energies by −0.04 eV at +1 and +0.02 eV at 0. HSE06 wasn't run in that cell, and its energies at those charges are given the same changes. Any other charge takes the change of the nearest one that was repeated without a trapped carrier. Where its own electron is spread and not trapped, that state takes the change of the one without it.", "As the Fermi level rises through the gap, the defect's charge goes from +1 to 0, then −1. (+1/0) lies 1.69 eV above the valence-band top and 0.54 eV below the conduction-band bottom. (0/−1) lies 2.18 eV above the valence-band top and 0.05 eV below the conduction-band bottom.", "Counting from the valence-band top, the study from r²SCAN's energies, in the same gap, has (+1/0) at 1.52 eV. That study's energy at a charge of 0 isn't plain r²SCAN's, whose self-interaction tends to spread a carrier. The trapped electron's energy is taken from its orbital, as calculated in the same structure without that carrier.", "At a charge of −1, with two unpaired electrons and 40% of the atoms' spin on one Rh, it has 4 C at 2.03 Å, where Si had 4 C at 1.89 Å. At a charge of 0, with one unpaired electron and 39% of the atoms' spin on one Rh, it has 4 C at 2.00 Å, where Si had 4 C at 1.89 Å. At a charge of +1, it has 4 C at 1.96 Å, where Si had 4 C at 1.89 Å.", "The defect's own relaxation in HSE06 gained 0.02 eV at +1, 0.02 eV at 0, 0.01 eV at −1 and 0.00 eV at −2. With self-interaction taken out, the study in r²SCAN traps an electron 0.71 eV from the conduction-band bottom, at a charge of 0. Methods can differ by half an eV or more on such a carrier, even on one structure.", "At a charge of 0 the defect can capture a hole from the valence-band top, which frees 1.69 eV. The atoms then move, by 0.7 amu^½ Å in mass-weighted distance, and give 0.28 eV to phonons, so the emission peaks at 1.40 eV. Of that relaxation, 0.10 eV is the correction for the cell's size, mostly for the ions' polarisation beyond it. The motion and its forces are only those within the cell. By the forces that set off that motion, the phonons' mean energy is 84 meV, and so the Huang–Rhys factor is 3.4. That makes the band 0.36 eV wide at half its height in the cold, and 0.38 eV at 300 K. The two states' parabolas cross 1.7 eV up, which is the classical barrier to capture without light. Any error in HSE06's gap passes into these energies. Stiff modes rule the phonons' mean energy, so the Huang–Rhys factor is a lower bound. This isn't the light of a transition within Rh's own d or f shells, which wasn't calculated. This hybrid's light, as it's calculated here, wasn't checked against measurement.", "Where Rh has a partly filled d or f shell, its levels are less sure, since its starting structures and spins come from semilocal functionals, and a hybrid too can misplace such a shell.", "These further numbers aren't settled. A state at a charge of −3 isn't counted, since a carrier is held only weakly or loosely, and a distortion that wasn't calculated might trap it. If it is counted, then by HSE06's own states, at +1, 0, −1, −2 and −3, the uncounted state at a charge of −3 misses being stable by 1.77 eV.", "No starting structure put a second electron into the first one's distortion, so a state with two may lie lower than any here, which would deepen its level or add one.", "The level (0/−1) lies so near the conduction-band bottom that the charge −1 may not be stable."], "on DD-RSH-CAM": ["Our DFT code then relaxed the perfect cell and seven of the defect's structures in DD-RSH-CAM, on the same lattice. The perfect cell's atoms hardly moved. The valence-band top is the perfect cell's highest level, moved by DD-RSH-CAM's step from its k-point to the true top, and the gap of 2.4 eV is DD-RSH-CAM's by our DFT code. DD-RSH-CAM's share of exact exchange falls from 100% at short range to 15% at long range, which is the inverse of the crystal's electronic permittivity, and is half way between at 0.3 Å.", "At each structure's end our DFT code searched for a lower electronic state, with the net spin free. The atoms were held in that search, so it can miss a state that is lower only once they have moved. For the states that count it found none more than 0.03 eV lower.", "With r²SCAN, VASP also relaxed the states that are stable or nearly so in a larger supercell, of 144 atoms whose images lie 12.7 Å apart, and corrected them likewise. That changed their energies by −0.04 eV at +1 and +0.02 eV at 0. DD-RSH-CAM wasn't run in that cell, and its energies at those charges are given the same changes. Any other charge takes the change of the nearest one that was repeated without a trapped carrier. Where its own electron is spread and not trapped, that state takes the change of the one without it.", "As the Fermi level rises through the gap, the defect's charge goes from +1 to 0, then −1. (+1/0) lies 1.83 eV above the valence-band top and 0.61 eV below the conduction-band bottom. (0/−1) lies 2.30 eV above the valence-band top and 0.14 eV below the conduction-band bottom.", "Counting from the valence-band top, the study from r²SCAN's energies, in HSE06's gap of 2.2 eV, has (+1/0) at 1.52 eV. That puts (+1/0) 0.71 eV below HSE06's conduction-band bottom. That study's energy at a charge of 0 isn't plain r²SCAN's, whose self-interaction tends to spread a carrier. The trapped electron's energy is taken from its orbital, as calculated in the same structure without that carrier.", "At a charge of −1, with two unpaired electrons and 44% of the atoms' spin on one Rh, it has 4 C at 2.03 Å, where Si had 4 C at 1.89 Å. At a charge of 0, with one unpaired electron and 42% of the atoms' spin on one Rh, it has 4 C at 1.99 Å, where Si had 4 C at 1.89 Å. At a charge of +1, it has 4 C at 1.96 Å, where Si had 4 C at 1.89 Å.", "The defect's own relaxation in DD-RSH-CAM gained 0.02 eV at +1, 0.02 eV at 0, 0.01 eV at −1 and 0.00 eV at −2. With self-interaction taken out, the study in r²SCAN traps an electron 0.71 eV from the conduction-band bottom, at a charge of 0. Methods can differ by half an eV or more on such a carrier, even on one structure.", "At a charge of 0 the defect can capture a hole from the valence-band top, which frees 1.83 eV. The atoms then move, by 0.7 amu^½ Å in mass-weighted distance, and give 0.29 eV to phonons, so the emission peaks at 1.55 eV. Of that relaxation, 0.09 eV is the correction for the cell's size, mostly for the ions' polarisation beyond it. The motion and its forces are only those within the cell. By the forces that set off that motion, the phonons' mean energy is 84 meV, and so the Huang–Rhys factor is 3.4. That makes the band 0.37 eV wide at half its height in the cold, and 0.38 eV at 300 K. The two states' parabolas cross 2.1 eV up, which is the classical barrier to capture without light. Any error in DD-RSH-CAM's gap passes into these energies. Stiff modes rule the phonons' mean energy, so the Huang–Rhys factor is a lower bound. This isn't the light of a transition within Rh's own d or f shells, which wasn't calculated. This hybrid's light, as it's calculated here, wasn't checked against measurement.", "Where Rh has a partly filled d or f shell, its levels are less sure, since its starting structures and spins come from semilocal functionals, and a hybrid too can misplace such a shell.", "These further numbers aren't settled. A state at a charge of −3 isn't counted, since a carrier is held only weakly or loosely, and a distortion that wasn't calculated might trap it. If it is counted, then by DD-RSH-CAM's own states, at +1, 0, −1, −2 and −3, the uncounted state at a charge of −3 misses being stable by 1.57 eV. The energy of so spread an electron depends on the cell. At its one k-point, the perfect crystal's lowest empty level lies 0.74 eV above the conduction-band bottom, and the electron gains up to 0.31 eV by exchange with itself.", "No starting structure put a second electron into the first one's distortion, so a state with two may lie lower than any here, which would deepen its level or add one."]}, "run_times": ["HSE06 single point, with a search for lower states, in our DFT code, 2 runs (72 atoms): 68 to 85 s each on 8 vCPUs (AMD EPYC).", "HSE06 relaxation, with a search for lower states, in our DFT code (72 atoms): 34 s on 8 vCPUs (AMD EPYC).", "HSE06 band edges of the host in our DFT code (2 atoms): 5 s on 16 vCPUs (AMD EPYC).", "HSE06 relaxation, with a search for lower states, in our DFT code, 7 runs (72 atoms): 15 to 46 s each on one H200.", "DD-RSH-CAM single point, with a search for lower states, in our DFT code, 2 runs (72 atoms): 107 to 183 s each on 8 vCPUs (AMD EPYC, Intel Xeon).", "DD-RSH-CAM relaxation, with a search for lower states, in our DFT code (72 atoms): 48 s on 8 vCPUs (AMD EPYC).", "DD-RSH-CAM band edges of the host in our DFT code (2 atoms): 7 s on 16 vCPUs (AMD EPYC).", "DD-RSH-CAM relaxation, with a search for lower states, in our DFT code, 7 runs (72 atoms): 19 to 51 s each on one H200.", "HSE06 single point of a reference in our DFT code, 2 runs (1 to 2 atoms): 7 to 25 s each on 8 vCPUs (AMD EPYC).", "r²SCAN single point, with a search for lower states, in our DFT code, 3 runs (72 atoms): 24 to 47 s each on 8 vCPUs (AMD EPYC, Intel Xeon).", "r²SCAN single point of a reference in our DFT code, 2 runs (1 to 2 atoms): 3 to 5 s each on 8 vCPUs (AMD EPYC)."]}